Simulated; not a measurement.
{"formula": "Ba3Ge2Bi", "space_group": "Pmc2_1", "property": "electric field gradients and quadrupole couplings", "method": {"name": "r²SCAN", "program": "dft", "known_error": "In our tests on 74 crystals, 83 quadrupole couplings of various elements lay typically 10% from the measured ones, and within 25% four times in five, though small ones can be far off."}, "notes": ["The gradients are for atoms at rest. Vzz is the tensor's principal value of largest size. A coupling is the size of eQVzz/h, for the isotope's tabulated quadrupole moment Q (Stone, IAEA, INDC(NDS)-0833, 2021, and for Bi arXiv:2503.19488). A site's number counts its element's sites in the structure's order. The gradients are calculated with harder PAW data than usual, which can change the gradients at elements other than Bi by about a tenth.", "Spin–orbit coupling is left out, which can move the gradients at and beside Bi. In our tests it moved some heavy elements' by next to nothing, and Bi's in Bi₂Se₃ by over half."], "caution": "Some of these results are doubtful; see the notes after them.", "values": {"sites": {"Ba1": {"Vzz_1e21_V_per_m2": 2.81, "asymmetry": 0.95, "isotope": "137Ba", "quadrupole_coupling_size_MHz": 16.0, "highest_NQR_line_MHz": 9.13}, "Ba2": {"Vzz_1e21_V_per_m2": 11.8, "asymmetry": 0.78, "isotope": "137Ba", "quadrupole_coupling_size_MHz": 67.6, "highest_NQR_line_MHz": 37.0}, "Ba3": {"Vzz_1e21_V_per_m2": -6.53, "asymmetry": 0.27, "isotope": "137Ba", "quadrupole_coupling_size_MHz": 37.3, "highest_NQR_line_MHz": 18.9}, "Ge1": {"Vzz_1e21_V_per_m2": -7.18, "asymmetry": 0.7, "isotope": "73Ge", "quadrupole_coupling_size_MHz": 34.0, "highest_NQR_line_MHz": 5.45}, "Ge2": {"Vzz_1e21_V_per_m2": -9.86, "asymmetry": 0.72, "isotope": "73Ge", "quadrupole_coupling_size_MHz": 46.7, "highest_NQR_line_MHz": 7.45}, "Bi": {"Vzz_1e21_V_per_m2": 64.7, "asymmetry": 0.18, "Vzz_axis": "along a", "isotope": "209Bi", "quadrupole_coupling_size_MHz": 660, "highest_NQR_line_MHz": 110}}}, "structure": {"cell": {"a": 4.173, "b": 11.406, "c": 9.517}, "sites": [["Ba", "2a", 0, 0.1128, 0], ["Ba", "2a", 0, 0.2733, 0.4239], ["Ba", "2b", 0.5, 0.4076, 0.8079], ["Ge", "2a", 0, 0.4391, 0.089], ["Ge", "2b", 0.5, 0.3179, 0.1544], ["Bi", "2b", 0.5, 0.1124, 0.6782]], "relaxed_in": "r²SCAN", "starting_structure": "a calculated one from the Alexandria database"}, "ground_state": {"method": "r²SCAN", "program": "dft", "energy_above_hull_meV_per_atom": 66, "magnetic_order": "none"}, "notes_on_the_results": {"notes": ["At Bi, a coarser mesh of k-points changes the gradient by 8%.", "By Löwdin's projections, Bi's p orbital along the axis of Vzz holds 1.08 electrons, and the two across it 1.36 each on average. These counts move charge from anions to cations, so they compare only between sites with like neighbours, and to about 0.03 electron. In our tests such counts followed large changes of a gradient, but not always those of about 10%.", "At Ba1, Ba2, Ba3, Ge1 and Ge2, a coarser mesh of k-points may change the gradient by up to a quarter, or by 0.04 × 10²¹ V/m² where it is small.", "Where the asymmetry is near 1, Vzz's sign and axis say little."]}, "run_times": {"this_property": ["r²SCAN single point with electric field gradients, 2 runs (12 atoms, 800 eV cutoff): 59 s (216 k-points) and 1.8 min (440 k-points) on 16 vCPUs (AMD EPYC).", "r²SCAN single point (12 atoms, 216 k-points): 28 s on 16 vCPUs (AMD EPYC).", "Together these used 51 vCPU-minutes."]}}